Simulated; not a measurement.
{"formula": "AcCH", "space_group": "C2/m", "property": "band gap", "method": {"name": "HSE06, without phonons or spin–orbit coupling, but for the values that name the coupling", "program": "dft", "known_error": "In our tests HSE06 closed several narrow gaps, of up to 0.3 eV, and an optical one of 0.75 eV. A zero can also be false where the real crystal has a lower symmetry."}, "structure": {"cell": {"a": 7.608, "b": 4.158, "c": 6.962, "beta": 94.31}, "sites": [["Ac", "4i", 0.1485, 0, 0.2466], ["C", "4i", 0.433, 0, 0.0528], ["H", "4i", 0.1867, 0, 0.6137]], "relaxed_in": "r²SCAN", "starting_structure": "a calculated one from the Alexandria database"}, "values": {"band_gap_eV": 0.0, "band_gap_with_spin_orbit_eV": 0.0}, "ground_state": {"method": "r²SCAN", "program": "dft", "energy_above_hull_meV_per_atom": 0, "band_gap_eV": 0.0, "band_gap_with_spin_orbit_eV": 0.0, "magnetic_order": "none"}, "notes_on_the_results": {"notes": ["When HSE06 is made self-consistent with spin–orbit coupling, there is still no gap."]}, "run_times": {"this_property": ["HSE06 single point with band energies (6 atoms, 192 k-points, bands at 13 k-points): 36 s on 16 vCPUs (Intel Xeon).", "r²SCAN+SOC single point with band energies (6 atoms, 256 k-points, with a search for the band edges over many further k-points): 87 s on 16 vCPUs (Intel Xeon).", "HSE06+SOC single point with band energies (6 atoms, 192 k-points, bands at 5 k-points): 7.2 h on 16 vCPUs (Intel Xeon).", "Together these used 115 vCPU-hours."]}}